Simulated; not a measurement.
{"reaction": "[In(NMe2)3]2 → 2 In(NMe2)3", "what": "Splitting the dimer of tris(dimethylamido)indium, in the gas", "ligands": {"NMe2": "dimethylamido"}, "about": "Each species is calculated as one uncharged molecule in vacuum, in its lowest form found, whatever its form in a real solid, liquid or vapour. Molecules are chosen to fill series, and some have never been made.", "series": ["Splitting the dimer of M(NMe2)3, in the gas", "Splitting the dimer of InZ3, in the gas"], "method": {"program": "The DFT code, in Gaussian basis sets, with all electrons and scalar relativity (X2C).", "structures": "Shapes, conformers and spins were searched with the learned potential OrbMol-v2. The lowest few of each spin were then relaxed in PBE0-D3(BJ), which also gave the harmonic vibrations. That used x2c-TZVPPall on C and H, and the energies' basis on other atoms.", "energies": "Single points on those structures, each with a search for lower electronic states, in x2c-TZVPPall (quadruple zeta from K on) with added diffuse functions, and with no counterpoise correction. Open shells are unrestricted, and so is a singlet where that lowers it. Each species has the spin that is lowest in ωB97M-V, which is the main method. ωB97M(2) is a double hybrid.", "thermal_terms": "An ideal gas at 1 bar, of rigid rotors with PBE0-D3(BJ)'s unscaled harmonic vibrations. The entropy of modes under about 100 cm⁻¹ is damped by Grimme's formula. Only one conformer counts, so entropies and free energies of floppy molecules are rough. All the methods share these terms, and the spin–orbit shift.", "charges_and_bond_orders": "Intrinsic charges and spin populations come from the DFT code's own form of intrinsic atomic orbitals, and bond orders are Wiberg–Mayer indices in similar orbitals.", "spin_orbit_coupling": "Its shift is that of self-consistent two-component PBE0, in a triple-zeta basis with spin–orbit core potentials on heavy atoms. A light degenerate radical has its first-order lowering instead, and a free F, Cl or Br atom has its hydride's shift plus that lowering (an atom's from the DFT code's built-in PBE atom)."}, "check_against_measurements": "This reaction counts as unchecked, as the check had too few cases like it. On 20 measured enthalpies of splitting dimers (halides of Li, Na, K, Al, Ga, In, Sn and Fe, and Al2Me6), ωB97M-V is off by a mean of 5 kJ/mol (3.1%), and passes the marks that were set beforehand.", "check_of_the_search": "Of 139 random reactions that were searched again, with 2.5 times the effort and other random starts, 0 of 263 species and 2 of 32 saddles came out over 4 kJ/mol lower. The largest fall in a barrier was 41 kJ/mol (13%). The reaction enthalpies moved by a mean of 0.1 kJ/mol (0.04%). That leaves out 1 whose repeat hadn't ended.", "products_less_reactants": {"enthalpy_at_298_K_kJ_per_mol": {"ωB97M-V": 203.9, "PBE0-D3(BJ)": 192.8, "r²SCAN-D4": 194.3, "ωB97M(2)": 204.3}, "agreement": "The 4 values agree on its sign. They span 12 kJ/mol, or 6% of ωB97M-V's.", "its_parts_kJ_per_mol": {"ωB97M-V electronic energy": 210.2, "spin–orbit shift": -0.1, "PBE0-D3(BJ) zero-point energy": -8.2, "heating to 298 K": 2.0}, "PBE0-D3(BJ)_entropy_at_298_K_J_per_mol_K": 209, "ωB97M-V_Gibbs_energy_at_1_bar_kJ_per_mol": {"298 K": 142, "500 K": 100, "700 K": 61}, "D3(BJ)_dispersion's_part_of_PBE0's_value_kJ_per_mol": 51.8}, "ceilings_on_the_rate": {"method": "A rough ceiling, as no path was searched: the equilibrium constant, times the rate at which the two products would rejoin if every collision of hard spheres 5 Å across did so, and at most kT/h. A barrier to rejoining, a change of spin or the need to line up makes the real rate lower, perhaps by powers of ten. It's the forward rate alone, in the high-pressure limit, so a small molecule at a reactor's pressure can be far slower, and a surface far faster. The rates aren't checked against measurements, and an error of 10 kJ/mol changes one 8-fold at 300 °C. The methods share their entropies, whose error can be tenfold too, and isn't in the spread.", "200 °C": {"log10_of_the_rate_per_s": {"ωB97M-V": -2.5, "PBE0-D3(BJ)": -1.2, "r²SCAN-D4": -1.4, "ωB97M(2)": -2.5}, "spread_across_methods_in_powers_of_ten": 1.3, "in_ωB97M-V": {"set_by": "the products' parting", "ΔH_kJ_per_mol": 201, "log10_of_the_prefactor_of_exp(−ΔH/RT)_per_s": 19.8}}, "300 °C": {"log10_of_the_rate_per_s": {"ωB97M-V": 1.4, "PBE0-D3(BJ)": 2.4, "r²SCAN-D4": 2.2, "ωB97M(2)": 1.3}, "spread_across_methods_in_powers_of_ten": 1.0, "in_ωB97M-V": {"set_by": "the products' parting", "ΔH_kJ_per_mol": 200, "log10_of_the_prefactor_of_exp(−ΔH/RT)_per_s": 19.6}}, "400 °C": {"log10_of_the_rate_per_s": {"ωB97M-V": 4.0, "PBE0-D3(BJ)": 4.9, "r²SCAN-D4": 4.8, "ωB97M(2)": 4.0}, "spread_across_methods_in_powers_of_ten": 0.9, "in_ωB97M-V": {"set_by": "the products' parting", "ΔH_kJ_per_mol": 198, "log10_of_the_prefactor_of_exp(−ΔH/RT)_per_s": 19.4}}}, "species": [{"species": "[In(NMe2)3]2", "name": "tris(dimethylamido)indium dimer", "formula": "C12H36In2N6", "spin": "singlet", "starts_relaxed": {"by the learned potential": 84, "by DFT, until clearly higher": 3}, "in_PBE0-D3(BJ)": {"bonds_to_the_centre": [{"ligand": "NMe2", "count": 2, "distances_Å": {"In–N": 2.065}, "bond_order": 0.77, "relaxed_force_constant_N_per_m": 222, "ligand's_intrinsic_charge_e": -0.39}, {"ligand": "NMe2", "count": 2, "distances_Å": {"In–N": 2.045}, "bond_order": 0.81, "relaxed_force_constant_N_per_m": 224, "ligand's_intrinsic_charge_e": -0.38}, {"ligand": "NMe2", "count": 2, "binds": "bridging", "distances_Å": {"In–N": [2.217, 2.219]}, "sum_of_those_bonds'_orders": 1.0, "ligand's_intrinsic_charge_e": -0.26}], "angles_degrees": {"N–In–N": [85, 108, 109, 112, 116, 121]}, "distance_between_the_centres_Å": 3.226, "bond_order_between_the_centres": 0.04, "centre's_charge_e": {"intrinsic": 1.04, "Bader": 1.66}, "dipole_moment_D": 0.81, "highest_filled_level_eV": -5.42, "orbital_gap_eV": 4.94, "zero_point_energy_kJ_per_mol": 1286.6, "entropy_at_298_K_J_per_mol_K": 837, "strongest_harmonic_infrared_bands_[cm⁻¹,km/mol]": [[987, 223], [1001, 213], [2927, 620], [2933, 500], [2980, 282]], "atoms_Å": "In 0.000 0.000 0.000; C -1.061 -2.142 1.872; N -0.339 -0.895 1.830; C -0.735 -0.051 2.931; H -0.843 -2.682 2.806; H -0.773 -2.798 1.049; H -2.157 -2.021 1.829; H -0.195 0.898 2.921; H -1.814 0.183 2.944; H -0.509 -0.540 3.891; C -2.860 0.749 -0.556; N -1.503 0.994 -0.967; C -1.431 1.515 -2.303; H -2.897 0.358 0.464; H -3.453 1.676 -0.571; H -3.387 0.027 -1.204; H -2.002 2.453 -2.390; H -1.840 0.827 -3.063; H -0.403 1.741 -2.589; C 1.763 2.440 -0.669; N 1.826 1.249 0.176; C 2.148 1.637 1.546; H 2.659 3.059 -0.542; H 0.893 3.061 -0.426; H 1.705 2.164 -1.723; H 3.133 2.116 1.600; H 1.415 2.352 1.939; H 2.162 0.764 2.199; In 3.143 -0.333 -0.646; C 4.579 -0.576 -3.289; N 4.091 0.380 -2.328; C 5.005 1.486 -2.191; H 5.566 -1.000 -3.034; H 3.884 -1.412 -3.402; H 4.685 -0.109 -4.280; H 4.632 2.220 -1.473; H 5.125 2.009 -3.152; H 6.017 1.190 -1.864; C 3.349 -1.939 1.973; N 4.056 -1.309 0.893; C 5.406 -1.786 0.765; H 2.319 -1.579 2.050; H 3.838 -1.740 2.940; H 3.303 -3.038 1.869; H 5.987 -1.595 1.681; H 5.462 -2.872 0.577; H 5.925 -1.285 -0.057; C 1.212 -2.754 -0.899; N 1.253 -1.340 -1.259; C 0.947 -1.186 -2.679; H 0.230 -3.195 -1.113; H 1.954 -3.327 -1.468; H 1.425 -2.886 0.161; H -0.090 -1.467 -2.901; H 1.598 -1.818 -3.294; H 1.097 -0.154 -2.999"}}, {"species": "In(NMe2)3", "name": "tris(dimethylamido)indium", "formula": "C6H18InN3", "spin": "singlet", "starts_relaxed": {"by the learned potential": 32, "by DFT, until clearly higher": 1}, "in_PBE0-D3(BJ)": {"bonds_to_the_centre": [{"ligand": "NMe2", "count": 3, "distances_Å": {"In–N": 2.021}, "bond_order": 0.87, "relaxed_force_constant_N_per_m": 252, "ligand's_intrinsic_charge_e": -0.35}], "angles_degrees": {"N–In–N": [120]}, "centre's_charge_e": {"intrinsic": 1.05, "Bader": 1.61}, "dipole_moment_D": 0.61, "highest_filled_level_eV": -5.65, "orbital_gap_eV": 4.82, "zero_point_energy_kJ_per_mol": 639.2, "entropy_at_298_K_J_per_mol_K": 523, "strongest_harmonic_infrared_bands_[cm⁻¹,km/mol]": [[1002, 359], [1242, 209], [2948, 750], [2982, 362], [3100, 131]], "atoms_Å": "In 0.000 0.000 0.000; C -2.950 -0.633 -0.400; N -1.736 -0.996 0.280; C -1.970 -1.857 1.408; H -3.485 -1.529 -0.749; H -3.651 -0.075 0.242; H -2.742 -0.019 -1.278; H -1.037 -2.119 1.909; H -2.451 -2.797 1.095; H -2.631 -1.398 2.161; C 1.824 -2.229 0.982; N 1.746 -0.865 0.533; C 2.930 -0.112 0.848; H 2.691 -2.739 0.536; H 1.933 -2.315 2.076; H 0.935 -2.792 0.691; H 3.818 -0.553 0.369; H 3.135 -0.078 1.930; H 2.849 0.919 0.499; C -1.065 2.628 -1.130; N 0.019 1.682 -1.119; C 1.229 2.224 -1.675; H -0.836 3.541 -0.557; H -1.301 2.947 -2.156; H -1.973 2.196 -0.705; H 1.068 2.561 -2.710; H 1.608 3.093 -1.113; H 2.022 1.474 -1.701"}}], "notes_on_the_results": {"remarks": ["The dimer is bridged by 2 NMe2."]}, "run_times": ["search over shapes, conformers and spins, with the learned potential OrbMol-v2, 2 runs (28 to 56 atoms): 223 to 2,973 s each on 4 vCPUs (AMD EPYC).", "PBE0-D3(BJ) relaxations and vibrations, in the DFT code (56 atoms): 2,005 s on 32 vCPUs (Intel Xeon).", "single points in four functionals, with PBE0's charges and bond orders, in the DFT code (56 atoms): 447 s on 32 vCPUs (AMD EPYC).", "PBE0-D3(BJ) relaxations and vibrations, in the DFT code (28 atoms): 216 s on 16 vCPUs (AMD EPYC).", "single points in four functionals, with PBE0's charges and bond orders, in the DFT code (28 atoms): 156 s on 16 vCPUs (AMD EPYC).", "PBE0 single points without and with spin–orbit coupling, in the DFT code (56 atoms): 67 s on 16 vCPUs (AMD EPYC).", "PBE0 single points without and with spin–orbit coupling, in the DFT code (28 atoms): 24 s on 8 vCPUs (AMD EPYC)."]}